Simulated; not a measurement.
{"formula": "Ag2CdGeTe3Se", "space_group": "Cm", "property": "surface energy and band edges", "of": {"face": "(1 1 0)", "terminations": ["half a plane of Cd, with Te at 0.85 Å and Ag at 1.54 Å beneath it as cut", "half a plane of Cd, with Te at 0.81 Å and Ag at 1.43 Å beneath it as cut"]}, "method": {"name": "r²SCAN+rVV10 on a slab", "program": "dft"}, "notes": ["The cut leaves half of one plane on each side, and a face that ends in a whole plane can have very different values.", "The cut breaks 4.6 Ag–Te (2.73 to 2.76 Å), 3.5 Cd–Te (2.84 to 2.85 Å) and 1.2 Cd–Se (2.72 Å) bonds per nm², for the two new faces together.", "The slab's two sides differ, so its energy and stress are their means, and any pair of numbers is in the order of the terminations.", "The slab is bare and stoichiometric. A learned potential (PET-OMat) chose its cut and starting positions, from which r²SCAN+rVV10 relaxed it, with its middle held.", "The values leave out spin–orbit coupling.", "The remaining notes are on the crystal's structure and ground state.", "The ground state's two gaps alone don't show whether spin–orbit coupling has inverted the bands.", "r²SCAN+rVV10 puts Cu's and Ag's filled d levels too high, so such a compound's gap is typically 0.6 to 1.1 eV too narrow, and can close.", "With spin–orbit coupling a gap in r²SCAN+rVV10 is usually too narrow, unless the bands are inverted, so it needn't be nearer the real one than the gap without."], "caution": "Some of these results are doubtful; see the notes after them.", "values": {"mean_surface_energy_J_per_m2": null, "ionisation_energy_eV": null, "electron_affinity_eV": null}, "structure": {"cell": {"a": 8.714, "b": 8.848, "c": 7.561, "beta": 124.39}, "sites": [["Ag", "4b", 0, 0.2339, 0], ["Cd", "2a", 0.5094, 0, 0.4776], ["Ge", "2a", 0.0196, 0, 0.4802], ["Te", "2a", 0.6554, 0, 0.2217], ["Te", "4b", 0.1229, 0.234, 0.7317], ["Se", "2a", 0.1312, 0, 0.2537]], "relaxed_in": "r²SCAN+rVV10", "starting_structure": "a calculated one from the Open Quantum Materials Database", "slab": {"atoms": 48, "thickness_A": 16.7, "surface_cell": {"a": 7.56, "b": 11.7, "gamma": 103.0}}}, "ground_state": {"method": "r²SCAN+rVV10", "program": "dft", "energy_above_hull_meV_per_atom": 27, "magnetic_order": "none"}, "notes_on_the_results": {"notes": ["More than 3.5 Å below the face, neighbouring atoms move 0.5 Å against each other as the slab relaxes, so it may no longer be a piece of this crystal. So its figures are unreliable, and none is given as a value."], "on_the_method": {"known_error": "None applies, since it gives no value."}}, "run_times": {"this_property": ["The learned potential PET-OMat, first guess at the structure, which DFT may not use (8 atoms): 13 s on 4 vCPUs (AMD EPYC).", "The learned potential PET-OMat, screening and relaxations of candidate slabs, 4 runs (at most 128 atoms): from 46 s (1 face) to 5.8 min (13 faces) on 16 vCPUs (AMD EPYC), summing to 8.8 min.", "r²SCAN+rVV10 single point, 30 runs: from 22 s (24 atoms, 9 k-points, cell with vacuum) to 6.4 min (64 atoms, 40 k-points, cell with vacuum) on 16 vCPUs (AMD EPYC), summing to 65 min.", "r²SCAN+rVV10 single point, 3 runs (8 atoms): from 24 s (150 k-points) to 30 s (140 k-points) on 4 vCPUs (AMD EPYC), summing to 79 s.", "r²SCAN+rVV10 relaxation in a fixed cell, 11 runs (cell with vacuum): from 55 s (24 atoms, 9 k-points, 7 steps) to 6.5 min (64 atoms, 8 k-points, 14 steps) on 16 vCPUs (AMD EPYC), summing to 30 min.", "r²SCAN+rVV10 single point with band energies, 3 runs (cell with vacuum): from 92 s (32 atoms, 20 k-points, bands at 20 k-points) to 4.6 min (64 atoms, 12 k-points, bands at 17 k-points) on 16 vCPUs (AMD EPYC), summing to 10 min.", "r²SCAN+rVV10 single point with band energies (8 atoms, 75 k-points, bands at 1 k-point): 15 s on 4 vCPUs (AMD EPYC).", "HSE06 single point with band energies, 2 runs (8 atoms, 75 k-points): 58 s (bands at 3 k-points) and 58 s (bands at 5 k-points) on 16 vCPUs (AMD EPYC).", "HSE06 single point, 2 runs: 3.2 min (8 atoms, 75 k-points) and 16 min (24 atoms, 9 k-points, cell with vacuum) on 16 vCPUs.", "Together these used 36 vCPU-hours.", "These runs were for 7 cuts of its faces together."]}}